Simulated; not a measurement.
{"formula": "ZnCrPuO6", "space_group": "P-31c", "property": "relaxed structure and formation energy", "method": {"name": "r²SCAN", "program": "dft", "known_error": "On compounds of Pa to Cm in our tests, with or without rVV10, it missed over 50 measured formation enthalpies by 0.07 to 0.08 eV per atom and 147 volumes by 2.2% on average."}, "notes": ["A learned potential took the relaxation's first steps, and DFT finished it. No distortion of lower symmetry was looked for, except any that an order of spins or orbitals brings, so the crystal may be unstable against one.", "The values with spin–orbit coupling rest on a further run, with no atom moved and the spins started along c. All the others leave it out. With Pa to Cm we haven't tested the coupling's effect on the formation energy against measurement, and it can differ much between functionals and between programs.", "The hull is built from a list of measured and predicted phases of these elements, in the same method. Most of those were relaxed by a learned potential and then loosely by DFT, which in a few left the potential's cell as it was.", "In our tests the cohesive energies of 22 transition metals missed by 0.4 eV per atom on average, and a compound carries its elements' errors in proportion.", "In our tests the cohesive energies of Th to Cm missed by up to 1 eV per atom.", "The density takes Pu's mass number as 244.", "Our list of phases has no other structure of this formula, so none was compared.", "A partly filled 5f shell has several states in r²SCAN, and a calculation can end in one that is up to 0.1 eV per atom above the lowest, with another gap and another ranking of the magnetic orders.", "The moments on plutonium are the spins alone, without the orbital moment, which opposes the spin and is usually as large or larger. The real moments on plutonium, and their order, may be quite different, or they may vanish.", "Plutonium has no stable isotope, so this crystal is radioactive.", "r²SCAN can choose the wrong magnetic order, or give one to a crystal that really has none."], "values": {"formation_energy_eV_per_atom": -2.152, "energy_above_hull_meV_per_atom": 224, "cohesive_energy_eV_per_atom": 4.96, "band_gap_eV": 0.49, "gap_is_direct": false, "least_direct_gap_eV": 0.56, "density_g_per_cm3": 7.44, "volume_Å3_per_atom": 11.34, "magnetic_order": "ferromagnetic", "kind_of_order_is_decided_in_this_method": true, "net_moment_μB_per_formula_unit": 4.0, "formation_energy_with_spin_orbit_eV_per_atom": -2.217, "band_gap_with_spin_orbit_eV": 0.39, "dimensions_of_bonding": 3, "is_polar": false, "nearest_neighbours_Å": {"Cr–O": 1.95, "Pu–O": 2.02, "Zn–O": 2.13}, "neighbours": {"Zn": "6 O at 2.13 Å [ZnO₆ octahedron]", "Cr": "6 O at 1.95 Å [CrO₆ octahedron, angles 85 to 94°]", "Pu": "6 O at 2.02 Å [PuO₆ octahedron, angles 81 to 96°]", "O": "1 Cr at 1.95 Å, 1 Pu at 2.02 Å and 1 Zn at 2.13 Å"}, "shortest_distances_of_other_pairs_Å": {"Cr–Pu": 2.97, "Zn–Cr": 3.71, "Zn–Pu": 3.71}, "lowest_mixture_of_other_formulas": [{"formula": "ZnCrO4", "space_group": "Cmcm", "share_of_atoms": 0.667, "formation_energy_eV_per_atom": -1.774, "structure_is_from": "the Materials Project"}, {"formula": "PuO2", "space_group": "Fm-3m", "share_of_atoms": 0.333, "formation_energy_eV_per_atom": -3.581, "structure_is_from": "the Materials Project"}], "energy_above_that_mixture_meV_per_atom": 224}, "structure": {"cell": {"a": 5.138, "c": 8.925}, "sites": [["Zn", "2b", 0, 0, 0], ["Cr", "2c", "1/3", "2/3", 0.25], ["Pu", "2d", "2/3", "1/3", 0.25], ["O", "12i", 0.0118, 0.3506, 0.1323]], "relaxed_in": "r²SCAN", "before_relaxation": {"source": "a calculated one from the Alexandria database", "space_group": "P-31c", "cell": {"a": 5.23, "c": 9.077}, "sites": [["Zn", "2b", 0, 0, 0], ["Cr", "2c", "1/3", "2/3", 0.25], ["Pu", "2d", "2/3", "1/3", 0.25], ["O", "12i", 0.0023, 0.3461, 0.1327]]}}, "notes_on_the_results": {"notes": ["Through its 6 O, Zn shares corners with 6 Cr and 6 Pu. Through its 6 O, Cr shares edges with 3 Pu, and corners with 6 Zn. Through its 6 O, Pu shares edges with 3 Cr, and corners with 6 Zn.", "The formation energy is relative to hcp Zn, antiferromagnetic bcc Cr, distorted δ-Pu (not its usual form, antiferromagnetic in r²SCAN, unlike the real metal) and O₂ molecules.", "The band gap is indirect, from a point near k = (0.67, −0.33, 0.24) to a point near k = (0.3, 0, 0). Both edges of the gap belong to the majority spin. The least direct gap within one spin lies at Γ. r²SCAN puts the filled 5f levels of plutonium too high and the empty ones too low, so the real gap may be much wider than r²SCAN's, as it was by 1.5 to 2 eV in our tests of three dioxides. Here k is in the reciprocal axes of the conventional cell.", "Spin–orbit coupling changes the gap by at most a third, and on average narrows the direct gaps by under a third of the least one, so the bands are taken not to be inverted by it."]}, "run_times": {"relaxation_and_ground_state": ["The learned potential PET-OMat, first guess at the structure, which DFT may not use (18 atoms): 11 s on 4 vCPUs (Intel Xeon).", "r²SCAN single point, 15 runs (18 atoms): from 16 s (75 k-points, light settings) to 2.2 min (96 k-points, spin-polarised, light settings) on 4 vCPUs (Intel Xeon), summing to 15 min.", "r²SCAN single point, 35 runs (spin-polarised): from 13 s (36 atoms, 50 k-points, light settings) to 8.8 min (72 atoms, 96 k-points) on 16 vCPUs, summing to 49 min.", "r²SCAN relaxation, 3 runs (spin-polarised): from 38 s (18 atoms, 144 k-points, 7 steps) to 34 min (72 atoms, 36 k-points, 13 steps) on 16 vCPUs, summing to 41 min.", "r²SCAN single point with band energies, 4 runs (18 atoms, spin-polarised): from 19 s (75 k-points, bands at 18 k-points) to 57 s (384 k-points, bands at 20 k-points) on 16 vCPUs (Intel Xeon), summing to 3.0 min.", "r²SCAN+SOC single point with band energies, 2 runs (18 atoms, 75 k-points): 93 s (bands at 18 k-points) and 4.5 min (with a search for the band edges over many further k-points) on 16 vCPUs (Intel Xeon).", "Together these used 27 vCPU-hours."]}}